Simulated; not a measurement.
{"formula": "AgAuSe2", "space_group": "P2_1/c", "property": "orbital make-up of the electronic states", "method": {"name": "r²SCAN, with Löwdin's projections of the states", "program": "our DFT code", "known_error": "In our tests on 61 crystals, our DFT code and VASP agreed within 0.05 eV on a centre and 1 point on a share nine times in ten, but another choice of orbitals often changes a share by 10 to 60% of itself, and typically moves a centre by 0.1 eV, or by 0.3 for an early metal's d and 0.7 for a metal's p."}, "notes": ["Our DFT code projects the states on free atoms' orbitals, made orthogonal by Löwdin's method, and our own script averages over energy, so counts and shares are approximate.", "A shell's centre is the mean energy of the middle 80% of its filled states, over all its element's atoms, and its marks are the means around their 10% and 90% points. Its count includes its share of the bonds, so a formally empty shell has one too.", "Energies are from the Fermi level, and states are counted down to −12 eV, or −17 for Se 4p. A shell may have gaps between its marks, so its centre is a mean and needn't be a level. Weight in a distant band can pull a mark far out, and the centre too.", "Densities of states are of both spins, and are converged to about 5%, except beside narrow peaks and in dips. Those at the Fermi level are averaged over about 0.1 eV, so beside a steep edge they take in its tail.", "The rest of the states lies in shells that aren't named, such as most elements' outer s, or in no orbital, as between the atoms. Most metals' empty p shells aren't projected on, so their neighbours' counts and shares take in part of that weight.", "These states are calculated without spin–orbit coupling, which would split Au 5d and Se 4p.", "The remaining notes are on the crystal's structure and ground state.", "r²SCAN puts Cu's and Ag's filled d levels too high, so such a compound's gap is typically 0.6 to 1.1 eV too narrow, and can close."], "caution": "The crystal's structure or ground state is in some doubt; see the notes after the results.", "structure": {"cell": {"a": 6.399, "b": 4.638, "c": 6.557, "beta": 109.59}, "sites": [["Ag", "2a", 0, 0, 0], ["Au", "2d", 0.5, 0, 0.5], ["Se", "4e", 0.2703, 0.135, 0.738]], "relaxed_in": "r²SCAN", "starting_structure": "a calculated one, made by putting other elements into a structure from the Materials Project or the Crystallography Open Database and relaxing it with the learned potential PET-OMat"}, "values": {"filled_shells": {"Ag 4d": {"electrons_per_atom": 9.8, "centre_eV": -3.99, "lower_mark_eV": -5.1, "upper_mark_eV": -2.7}, "Au 5d": {"electrons_per_atom": 9.3, "centre_eV": -4.7, "lower_mark_eV": -6.3, "upper_mark_eV": -2.9}, "Se 4p": {"electrons_per_atom": 4.6, "centre_eV": -3.43, "lower_mark_eV": -6.3, "upper_mark_eV": -1.1}}, "states_at_the_fermi_level_per_eV_per_atom": 0.23, "mean_states_per_eV_per_atom_in_ranges_from_the_fermi_level": {"−1.5 to 0 eV": 0.38, "−0.3 to 0 eV": 0.2, "0 to 0.3 eV": 0.2, "0 to 1.5 eV": 0.33}, "shares_at_the_fermi_level_percent": {"Se 4p": 67, "Au 5d": 15, "Ag 4d": 8, "the rest": 10}, "states_at_the_fermi_level_per_eV_per_atom_of_its_element": {"Ag 4d": 0.079, "Au 5d": 0.14, "Se 4p": 0.31}}, "ground_state": {"method": "r²SCAN", "program": "our DFT code", "energy_above_hull_meV_per_atom": 19, "magnetic_order": "none"}, "notes_on_the_results": {"notes": ["Within 1.5 eV of the Fermi level the density of states, per eV and atom and averaged over about 0.1 eV, is highest (0.74) at the lower end of that range. Within 1.5 eV of the Fermi level it is lowest (0.050) at the upper end of that range.", "The remaining notes are on the crystal's structure and ground state.", "The crystal lies 19 meV per atom above another structure of this formula, one from Alexandria in space group C2/m."]}, "run_times": {"this_property": ["Our DFT code, r²SCAN single point with density of states (8 atoms, 288 k-points, 1,694-point k-mesh for the density of states): 32 s on 16 vCPUs (AMD EPYC)."]}}